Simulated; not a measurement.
{"material": "amorphous SiO₂/largely crystalline HfO₂ with an oxide layer of V, at 10.9×10¹⁴ cations/cm²", "family": "thinner and thicker dipole layers between amorphous silica and largely crystalline hafnia", "design": {"dopant": "V", "codopant": null, "share": 50, "cations": 12}, "added_cations_1e14_per_cm2": {"V": 10.88}, "method": "Learned potentials made this structure. NEP89 quenched the two films, and PET-MAD relaxed them, and then, with every mass set to 25 u, melted the middle of the stack at 5000 K, held it at 3200 K for 4.5 ps, cooled it to 1400 K in 9 ps and then to 100 K, and relaxed it. r²SCAN at 500 eV (PAW, Γ point, dipole correction) then relaxed it for up to 12 steps, towards 0.12 eV/Å. Atoms tagged 0 stayed where the potentials put them, and those tagged 2 moved as one body. The undoped stacks' and crystalline oxides' values were calculated beforehand in the DFT code, with the same PAW files. A threshold shift is the vacuum step of a blank, which is the same stack with a layer of HfO₂, less this stack's. Each film's order is measured by the strongest Bragg peak of its outermost 12 cations, which is 1 in a perfect crystal. With only that many atoms, even a glass has a sizeable peak by chance. They are mostly atoms that are held during the melt, so either film can be less ordered nearer the layer. A cell counts only if a chain of bonds to oxygen joins the silica to the hafnia. By our own rule, a bond is within 1.25 times the sum of two covalent radii, or 3.1 Å for Ag, Cd, Hg, Tl, Pb, Bi and Po. This test wasn't applied to the blank's cells, or to those of the check against measurements. The blank's layer has as many cations as this one. What HSE06 adds to the blank is taken from a blank with eight.", "check_against_measurements": "At this dose the method failed its check. With La, Al and Y, mean shifts from the blank were 0.37 V off, where predicting no shift gives 0.29, though the three came out in the measured order. From the stack with no layer, which wasn't the check's zero, they were 0.20 V off. The measured values were interpolated or scaled from other doses, and the other elements and quantities are unchecked at this one. No measured shift was compared for V.", "limits": "There is no silicon channel, gate metal or fixed charge, and the layer was put at the interface by hand. The potentials have no explicit long-range electrostatics. PET-MAD's energies favour large dipoles more than r²SCAN's do, so it probably exaggerates differences between layers. The slab's free faces can set its gap. The melt's height is fixed by an assumed volume for each oxide, which the added thickness mostly repeats.", "zero_of_the_shifts": "The blank only adds HfO₂ to HfO₂, which should shift nothing, yet its vacuum step lies 0.41 ± 0.05 V from that of the stack with no layer, for an unknown cause. So the zero of these shifts is unsure by about that much, and those from the blank were mostly more negative than the measured ones.", "threshold_shift_of_all_cells_V": {"mean": -0.652, "standard_error": 0.079, "cells": 111, "mean_from_the_stack_with_no_layer": -0.259}, "r2SCAN": {"vacuum_step_hafnia_less_silica_eV": -2.114, "slab_gap_eV": 0.285, "highest_filled_state_shares": {"Si": 0.07, "O": 0.92, "Hf": 0.0, "V": 0.02}, "lowest_empty_state_shares": {"Si": 0.01, "O": 0.23, "Hf": 0.01, "V": 0.75}, "threshold_shift_V": 0.531, "largest_force_left_eV_per_angstrom": 0.243, "dopants": {"V": {"effective_coordination_number": 3.93, "oxygen_bond_angstrom": 1.722, "share_of_its_oxygens_on_Si": 0.31, "share_of_its_oxygens_on_Hf": 0.36}}, "strongest_Bragg_peak_of_the_outermost": {"Hf": 1.0, "Si": 0.69}, "fewest_bonds_to_cut_to_part_the_films": 4, "Si_O_Si_bridges": 39, "oxygens_on_one_Si": 18, "O_O_bonds": 0}, "structure_from_the_learned_potentials": {"cell_angstrom": [10.5, 10.5, 32.0], "elements": "Si Si O O O O O Si O O Si O O O Si O O O Si O O Si Si O O O O Si O O O O Si O Si O Si O Si O O O O O Si O Si Si Si O O Si Si O O O O O O Si O O O O O Si O Si Si O Si O O O O Hf O Hf Hf Hf O O O O O O Hf Hf Hf O O O Hf Hf Hf O O O O O Hf O O O O Hf Hf O O Hf O Hf O O O Hf Hf O O O Hf Hf O O Hf O Hf Hf O Hf O Hf O O O O O O O O O O O O O V O O O V O O O O O O V O O V V O O V O O V O O O V O V V O O O V O O O O O O V O", "tags": "000111010100000011001001000110110001111011011111100000000101101100010110222122122112112112122112112122221111222212121212121111222122111111112222111111111111111111111111111111111111111111", "positions_angstrom": [[7.484, 8.54, 6.329], [7.099, 0.85, 6.318], [1.597, 6.34, 5.987], [3.827, 1.153, 13.17], [6.258, 1.381, 12.227], [7.739, 2.529, 10.578], [4.735, 9.194, 8.996], [3.522, 10.068, 13.371], [6.748, 2.186, 5.452], [1.16, 0.798, 10.739], [2.865, 2.581, 6.454], [6.34, 3.605, 7.562], [8.898, 7.745, 6.376], [1.711, 3.65, 6.017], [1.023, 4.974, 6.628], [5.766, 0.5, 7.218], [10.342, 10.239, 18.514], [4.515, 9.045, 12.561], [5.43, 6.338, 6.093], [4.28, 2.982, 5.814], [9.145, 5.096, 10.218], [6.027, 9.98, 8.468], [9.657, 0.68, 8.148], [0.753, 6.447, 10.915], [5.428, 6.012, 7.708], [2.886, 7.628, 7.944], [1.308, 4.886, 8.231], [4.758, 5.035, 10.629], [3.596, 6.805, 13.471], [9.919, 5.189, 6.437], [6.496, 0.407, 9.687], [2.049, 9.853, 12.789], [6.574, 5.019, 8.345], [10.076, 2.051, 8.942], [5.82, 3.424, 6.021], [1.674, 3.229, 10.188], [7.208, 1.013, 10.98], [8.456, 6.975, 14.192], [4.687, 7.422, 12.445], [6.456, 7.503, 5.663], [2.422, 8.566, 17.453], [8.783, 7.715, 10.389], [7.07, 8.876, 7.877], [4.476, 6.579, 11.07], [8.366, 4.689, 16.952], [6.258, 4.917, 9.934], [9.17, 9.271, 10.631], [2.637, 8.043, 19.027], [1.455, 9.8, 11.295], [3.097, 2.569, 8.054], [2.08, 8.963, 5.858], [1.762, 10.338, 6.688], [2.645, 7.499, 6.339], [8.332, 1.097, 7.338], [2.472, 10.2, 8.132], [7.482, 9.965, 5.518], [10.321, 6.966, 8.388], [2.471, 8.967, 10.34], [4.007, 6.961, 5.65], [10.009, 6.62, 10.012], [4.304, 10.451, 17.551], [2.395, 1.121, 5.933], [9.423, 9.986, 9.192], [3.682, 4.701, 9.49], [0.201, 0.15, 7.018], [9.241, 6.435, 7.266], [7.943, 5.784, 7.958], [0.474, 2.19, 10.34], [3.154, 8.936, 8.866], [8.223, 10.333, 11.444], [2.432, 3.872, 8.94], [5.884, 4.93, 5.365], [5.622, 4.129, 24.618], [5.624, 7.63, 24.612], [8.149, 0.636, 24.813], [0.152, 0.739, 22.558], [8.146, 7.634, 24.81], [4.365, 0.629, 26.196], [5.355, 0.746, 22.44], [9.615, 4.132, 26.208], [2.895, 7.626, 24.803], [3.959, 0.634, 20.927], [7.905, 9.044, 19.224], [0.375, 0.642, 24.614], [3.235, 7.635, 21.738], [9.432, 5.723, 22.956], [4.367, 4.127, 26.201], [5.125, 7.507, 22.596], [2.724, 9.56, 21.36], [5.655, 2.381, 26.576], [6.557, 0.414, 20.736], [0.371, 4.13, 24.625], [9.615, 7.632, 26.196], [0.036, 7.181, 22.443], [8.091, 2.226, 21.227], [3.216, 2.375, 26.63], [1.226, 9.373, 22.864], [1.128, 5.162, 17.562], [0.407, 9.384, 26.559], [6.802, 2.34, 22.899], [1.784, 9.38, 25.091], [0.373, 7.628, 24.614], [2.899, 0.632, 24.805], [3.216, 9.377, 26.617], [8.968, 0.306, 21.453], [5.569, 4.289, 22.459], [0.21, 4.528, 19.408], [6.221, 8.336, 20.892], [8.466, 5.887, 26.629], [9.619, 0.633, 26.199], [5.626, 0.64, 24.616], [1.78, 2.38, 25.104], [0.458, 6.131, 20.726], [5.655, 9.38, 26.563], [4.131, 5.709, 22.874], [7.031, 5.882, 25.101], [0.076, 4.128, 22.535], [8.147, 4.133, 24.822], [0.683, 2.538, 18.711], [3.217, 5.882, 26.627], [2.766, 5.787, 21.214], [7.034, 9.384, 25.1], [9.455, 2.389, 22.827], [7.399, 5.972, 17.216], [2.768, 2.272, 21.197], [1.53, 5.779, 22.976], [4.364, 7.627, 26.191], [1.779, 5.877, 25.104], [8.468, 9.383, 26.628], [5.824, 9.552, 19.011], [0.406, 5.884, 26.575], [7.031, 2.383, 25.106], [1.428, 0.761, 21.016], [4.1, 6.641, 16.172], [6.999, 9.569, 22.963], [1.509, 8.694, 19.983], [9.473, 1.547, 16.818], [2.782, 6.474, 19.264], [1.672, 3.98, 20.917], [4.546, 4.901, 20.692], [8.468, 2.382, 26.635], [5.655, 5.881, 26.568], [0.407, 2.379, 26.578], [2.896, 4.128, 24.818], [9.071, 4.564, 18.379], [5.701, 6.366, 17.029], [1.328, 6.79, 15.367], [10.067, 2.875, 11.556], [6.789, 0.413, 17.59], [7.243, 6.066, 13.766], [1.764, 0.718, 16.762], [6.061, 2.742, 18.27], [6.235, 5.804, 15.114], [6.243, 7.119, 12.774], [10.141, 7.367, 17.734], [9.52, 5.216, 15.891], [8.647, 3.875, 11.292], [5.096, 5.175, 18.108], [5.762, 7.899, 17.766], [0.285, 6.199, 16.594], [5.019, 2.45, 12.873], [7.934, 4.581, 12.675], [8.954, 8.256, 21.693], [9.232, 8.914, 18.063], [8.316, 1.9, 19.154], [4.371, 9.496, 22.811], [5.166, 3.772, 19.308], [3.749, 2.886, 19.41], [0.017, 9.15, 11.484], [3.96, 8.888, 19.562], [3.014, 10.005, 16.654], [4.25, 2.56, 22.526], [0.308, 1.227, 17.714], [2.995, 6.127, 14.96], [9.482, 3.717, 20.811], [3.478, 9.721, 14.981], [5.541, 2.961, 14.254], [7.696, 9.322, 21.404], [1.508, 2.386, 22.96], [4.721, 3.901, 11.816], [8.641, 9.238, 16.651], [2.942, 4.551, 14.881], [6.452, 3.47, 20.653], [6.626, 5.967, 22.904], [7.558, 1.9, 17.682], [7.695, 3.313, 16.474]]}, "structure_after_r2SCAN": {"cell_angstrom": [10.5, 10.5, 32.0], "elements": "Si Si O O O O O Si O O Si O O O Si O O O Si O O Si Si O O O O Si O O O O Si O Si O Si O Si O O O O O Si O Si Si Si O O Si Si O O O O O O Si O O O O O Si O Si Si O Si O O O O Hf O Hf Hf Hf O O O O O O Hf Hf Hf O O O Hf Hf Hf O O O O O Hf O O O O Hf Hf O O Hf O Hf O O O Hf Hf O O O Hf Hf O O Hf O Hf Hf O Hf O Hf O O O O O O O O O O O O O V O O O V O O O O O O V O O V V O O V O O V O O O V O V V O O O V O O O O O O V O", "tags": "000111010100000011001001000110110001111011011111100000000101101100010110222122122112112112122112112122221111222212121212121111222122111111112222111111111111111111111111111111111111111111", "positions_angstrom": [[7.484, 8.54, 6.329], [7.099, 0.85, 6.318], [1.597, 6.34, 5.987], [4.006, 1.001, 13.306], [6.296, 1.376, 12.197], [7.793, 2.482, 10.51], [4.735, 9.194, 8.996], [3.715, 9.911, 13.327], [6.748, 2.186, 5.452], [1.251, 0.766, 10.752], [2.865, 2.581, 6.454], [6.34, 3.605, 7.562], [8.898, 7.745, 6.376], [1.711, 3.65, 6.017], [1.023, 4.974, 6.628], [5.766, 0.5, 7.218], [10.859, 9.336, 18.466], [4.685, 8.927, 12.453], [5.43, 6.338, 6.093], [4.28, 2.982, 5.814], [9.221, 5.048, 10.171], [6.027, 9.98, 8.468], [9.657, 0.68, 8.148], [0.791, 6.434, 10.92], [5.428, 6.012, 7.708], [2.886, 7.628, 7.944], [1.308, 4.886, 8.231], [4.832, 4.924, 10.655], [4.109, 6.718, 13.72], [9.919, 5.189, 6.437], [6.494, 0.391, 9.691], [2.212, 9.761, 12.789], [6.574, 5.019, 8.345], [10.076, 2.051, 8.942], [5.82, 3.424, 6.021], [1.697, 3.207, 10.176], [7.243, 0.991, 10.959], [8.838, 6.644, 14.208], [4.997, 7.328, 12.488], [6.456, 7.503, 5.663], [3.099, 7.727, 17.219], [8.847, 7.706, 10.41], [7.07, 8.876, 7.877], [4.62, 6.442, 11.2], [8.871, 3.724, 16.686], [6.307, 4.874, 9.927], [9.224, 9.261, 10.65], [3.276, 7.137, 18.782], [1.518, 9.76, 11.327], [3.097, 2.569, 8.054], [2.08, 8.963, 5.858], [1.762, 10.338, 6.688], [2.645, 7.499, 6.339], [8.332, 1.097, 7.338], [2.472, 10.2, 8.132], [7.482, 9.965, 5.518], [10.321, 6.966, 8.388], [2.478, 8.922, 10.333], [4.007, 6.961, 5.65], [10.066, 6.608, 10.009], [4.955, 9.647, 17.454], [2.395, 1.121, 5.933], [9.469, 9.989, 9.212], [3.708, 4.67, 9.54], [0.201, 0.15, 7.018], [9.241, 6.435, 7.266], [7.943, 5.784, 7.958], [0.535, 2.132, 10.313], [3.154, 8.936, 8.866], [8.24, 10.308, 11.439], [2.449, 3.877, 8.941], [5.884, 4.93, 5.365], [6.183, 3.157, 24.427], [6.185, 6.658, 24.42], [8.711, -0.336, 24.621], [0.713, -0.227, 22.355], [8.708, 6.662, 24.618], [4.926, -0.343, 26.004], [5.907, -0.209, 22.248], [10.176, 3.16, 26.016], [3.456, 6.654, 24.611], [4.507, -0.292, 20.739], [8.469, 8.073, 19.049], [0.936, -0.33, 24.423], [3.829, 6.694, 21.524], [10.007, 4.776, 22.784], [4.928, 3.156, 26.01], [5.705, 6.55, 22.404], [3.297, 8.616, 21.149], [6.216, 1.41, 26.384], [7.088, -0.574, 20.518], [0.932, 3.158, 24.433], [10.177, 6.661, 26.005], [0.596, 6.242, 22.283], [8.648, 1.312, 21.012], [3.777, 1.403, 26.439], [1.784, 8.404, 22.655], [1.631, 4.182, 17.341], [0.968, 8.412, 26.367], [7.366, 1.36, 22.698], [2.345, 8.408, 24.9], [0.934, 6.656, 24.423], [3.46, -0.339, 24.614], [3.778, 8.406, 26.425], [9.498, -0.637, 21.267], [6.109, 3.321, 22.269], [0.673, 3.666, 19.238], [6.81, 7.353, 20.705], [9.027, 4.916, 26.438], [10.18, -0.338, 26.008], [6.187, -0.332, 24.425], [2.341, 1.408, 24.913], [1.046, 5.262, 20.528], [6.216, 8.409, 26.372], [4.695, 4.768, 22.668], [7.593, 4.91, 24.91], [0.642, 3.179, 22.355], [8.708, 3.161, 24.63], [1.156, 1.696, 18.696], [3.778, 4.91, 26.436], [3.308, 4.865, 20.993], [7.595, 8.412, 24.908], [10.034, 1.435, 22.589], [7.794, 4.917, 16.854], [3.318, 1.352, 20.99], [2.098, 4.831, 22.781], [4.925, 6.655, 26.0], [2.34, 4.905, 24.912], [9.029, 8.411, 26.436], [6.426, 8.661, 18.826], [0.967, 4.912, 26.384], [7.592, 1.412, 24.915], [1.984, -0.171, 20.823], [4.408, 5.416, 16.196], [7.56, 8.586, 22.77], [2.138, 7.796, 19.718], [10.144, 0.662, 16.647], [3.378, 5.566, 19.041], [2.182, 3.06, 20.74], [5.023, 3.85, 20.534], [9.029, 1.41, 26.444], [6.216, 4.909, 26.376], [0.968, 1.407, 26.387], [3.457, 3.157, 24.627], [9.568, 3.707, 18.124], [6.142, 5.462, 16.803], [1.772, 5.973, 15.255], [10.118, 2.784, 11.534], [7.454, -0.58, 17.373], [7.543, 5.95, 13.647], [2.377, -0.051, 16.912], [6.619, 1.732, 18.086], [6.494, 5.534, 14.928], [6.592, 7.144, 12.739], [10.697, 6.394, 17.645], [9.996, 4.341, 15.646], [8.744, 3.802, 11.206], [5.674, 4.2, 18.019], [6.272, 6.967, 17.52], [0.764, 5.254, 16.438], [5.098, 2.389, 12.968], [8.053, 4.478, 12.623], [9.54, 7.321, 21.502], [9.843, 7.981, 17.943], [8.913, 0.987, 18.965], [4.932, 8.548, 22.614], [5.676, 2.83, 19.107], [4.248, 1.94, 19.154], [0.051, 9.186, 11.55], [4.592, 7.954, 19.366], [3.606, 9.288, 16.594], [4.801, 1.6, 22.343], [0.822, 0.356, 17.71], [3.452, 5.493, 14.763], [9.953, 2.9, 20.647], [3.86, 9.357, 14.874], [5.808, 2.837, 14.297], [8.264, 8.358, 21.205], [2.074, 1.417, 22.77], [4.874, 3.77, 11.806], [9.324, 8.332, 16.513], [3.405, 4.051, 14.092], [6.995, 2.527, 20.452], [7.184, 4.99, 22.71], [8.08, 0.972, 17.507], [8.271, 2.306, 16.239]]}, "notes_on_the_results": {"note": "This is one small cell. Its step scatters from cell to cell by 0.6 to 1.2 V, depending on the layer, so only the mean of many is a prediction. A state's shares are as the DFT code divides it among the atoms, and another division would give other shares. In 27 of the 111 cells in the mean, cutting 3 bonds or fewer would part the two films. The other 84 have a mean shift of −0.61 ± 0.08 V."}, "run_times": ["melt and quench of 2 cells with the learned potential PET-MAD, 64 runs (186 atoms): 2,496 to 8,073 s each on 4 vCPUs (AMD EPYC, Intel Xeon).", "r²SCAN relaxation, 127 runs (186 atoms): 136 to 1,476 s each on 16 vCPUs (AMD EPYC, Intel Xeon).", "HSE06 single point, 4 runs (186 atoms): 783 to 1,793 s each on 16 vCPUs (AMD EPYC, Intel Xeon)."]}